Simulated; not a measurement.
{"formula": "Mg3RuO6", "space_group": "R-3", "property": "relaxed structure and formation energy", "method": {"name": "r²SCAN", "program": "dft", "known_error": "On oxides and halides in our tests, it missed measured formation enthalpies by 0.07 eV per atom and volumes by 1% on average. Its competing phases and elements may have used one too. Put on one zero, their energies agreed within 0.13 meV per atom in nine of ten, but about one magnetic run in fifty ended in another state."}, "notes": ["A learned potential took the relaxation's first steps, and DFT finished it. No distortion of lower symmetry was looked for, except any that an order of spins or orbitals brings, so the crystal may be unstable against one.", "The hull is built from a list of measured and predicted phases of these elements, in the same method. Most of those were relaxed by a learned potential and then loosely by DFT, which in a few left the potential's cell as it was.", "In our tests the cohesive energies of 22 transition metals missed by 0.4 eV per atom on average, and a compound carries its elements' errors in proportion.", "The states at the Fermi level are averaged over about 0.1 eV.", "A label such as Ru1 counts that element's sites, in the structure's order.", "The formation energy is relative to hcp Mg, hcp Ru and O₂ molecules.", "Our list of phases has no other structure of this formula, so none was compared.", "Without a U, r²SCAN can turn an insulating oxide or halide with moments into a metal.", "The calculation leaves out spin–orbit coupling, which is strong on Ru, and can change or remove the moments, and with them the order and any gap.", "r²SCAN can give a metal moments that are too large, or that the real one lacks, and can choose the wrong order."], "caution": "Some of these results are doubtful; see the notes after them.", "structure": {"cell": {"a": 8.556, "c": 10.108}, "sites": [["Mg", "18f", 0.0415, 0.2671, 0.2052], ["Ru", "3a", 0, 0, 0], ["Ru", "3b", 0, 0, 0.5], ["O", "18f", 0.0218, 0.1869, 0.8846], ["O", "18f", 0.0226, 0.1973, 0.3977]], "relaxed_in": "r²SCAN", "before_relaxation": {"source": "a calculated one from the Alexandria database", "space_group": "R-3", "cell": {"a": 8.661, "c": 10.247}, "sites": [["Mg", "18f", 0.0409, 0.2663, 0.2051], ["Ru", "3a", 0, 0, 0], ["Ru", "3b", 0, 0, 0.5], ["O", "18f", 0.0218, 0.1874, 0.8838], ["O", "18f", 0.0232, 0.1982, 0.3977]]}}, "values": {"formation_energy_eV_per_atom": -2.117, "energy_above_hull_meV_per_atom": 59, "cohesive_energy_eV_per_atom": 4.96, "band_gap_eV": 0.0, "states_at_fermi_level_per_eV_per_atom": 0.31, "unenhanced_sommerfeld_coefficient_mJ_per_K2_per_mol_of_atoms": 0.73, "density_g_per_cm3": 4.2, "volume_Å3_per_atom": 10.68, "magnetic_order": "ferromagnetic", "kind_of_order_is_decided_in_this_method": true, "net_moment_μB_per_formula_unit": 2.0, "dimensions_of_bonding": 3, "is_polar": false, "nearest_neighbours_Å": {"Ru–O": 1.91, "Mg–O": 2.02}, "neighbours": {"Mg": "6 O at 2.02 to 2.20 Å", "Ru1": "6 O at 1.91 Å [RuO₆ octahedron, angles 87 to 93°]", "Ru2": "6 O at 1.91 Å [RuO₆ octahedron, angles 87 to 93°]", "O1": "1 Ru at 1.91 Å and 3 Mg (1 at 2.02, 1 at 2.05 and 1 at 2.15 Å)", "O2": "1 Ru at 1.91 Å and 3 Mg (1 at 2.02, 1 at 2.17 and 1 at 2.20 Å)"}, "shortest_distances_of_other_pairs_Å": {"Mg–Ru": 2.97, "Mg–Mg": 3.16}, "lowest_mixture_of_other_formulas": [{"formula": "MgO", "space_group": "Fm-3m", "share_of_atoms": 0.5, "formation_energy_eV_per_atom": -2.973, "structure_is_from": "the Materials Project"}, {"formula": "MgRu2O6", "space_group": "P4_2/mnm", "share_of_atoms": 0.45, "formation_energy_eV_per_atom": -1.529, "structure_is_from": "OQMD"}, {"formula": "O2", "space_group": "C2/m", "share_of_atoms": 0.05, "formation_energy_eV_per_atom": -0.028, "structure_is_from": "the Materials Project"}], "energy_above_that_mixture_meV_per_atom": 59}, "notes_on_the_results": {"notes": ["The Ru ions lie on a symmetry axis and, by a rough count from the net moment, may have their d level partly filled. Uniform strains that split it led to no clearly lower state, but no run started from a Jahn–Teller distortion that alternates from ion to ion. So r²SCAN could have missed a gap that needs such a distortion, or an order of the orbitals or charges."]}, "run_times": {"relaxation_and_ground_state": ["The learned potential PET-MAD, first guess at the structure, which DFT may not use (20 atoms): 12 s on 4 vCPUs (AMD EPYC).", "r²SCAN single point, 2 runs (20 atoms): 9 s (128 k-points, light settings) and 11 s (54 k-points, spin-polarised) on 4 vCPUs (AMD EPYC).", "r²SCAN single point, 15 runs (spin-polarised): from 6 s (20 atoms, 128 k-points, light settings) to 5.1 min (80 atoms, 160 k-points) on 16 vCPUs (AMD EPYC), summing to 11 min.", "r²SCAN relaxation, 3 runs (spin-polarised): from 15 s (20 atoms, 196 k-points, 5 steps) to 3.8 min (80 atoms, 60 k-points, 5 steps) on 16 vCPUs (AMD EPYC), summing to 5.6 min.", "r²SCAN single point with band energies, 2 runs (20 atoms, 640 k-points, spin-polarised): 19 s (bands at 10 k-points) and 38 s (bands at 178 k-points) on 16 vCPUs (AMD EPYC).", "Together these used 4.7 vCPU-hours."]}}